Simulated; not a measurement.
{"formula": "CsAc(SeO4)2", "space_group": "P-3", "property": "spin–orbit splittings at the band edges", "method": {"name": "r²SCAN with spin–orbit coupling", "program": "dft", "known_error": "In our tests on 11 semiconductors with no atom heavier than tellurium, r²SCAN's split-off energies were typically 5% under the measured ones (in Carrier and Wei, arXiv:cond-mat/0403409), while its gaps are usually too narrow, and its spin splittings have had only one test against measurement (Sakano et al., arXiv:1205.3005)."}, "notes": ["The bands, and so the gap, were made self-consistent with spin–orbit coupling, with no atom moved.", "The crystal has an inversion, which with time reversal keeps every level twofold, so no band's spins are split.", "The remaining notes are on the crystal's structure and ground state.", "The gap in r²SCAN is typically 20 to 30% too narrow, by our tests."], "values": {"r²SCAN_gap_without_the_coupling_eV": 4.78, "r²SCAN_gap_with_the_coupling_eV": 4.74, "valence_top_at": "Γ", "conduction_bottom_at": "Γ", "valence_spin_splitting_meV": 0, "valence_spin_splitting_coefficient_α_eV_Å": 0, "conduction_spin_splitting_meV": 0, "conduction_spin_splitting_coefficient_α_eV_Å": 0}, "structure": {"cell": {"a": 5.655, "c": 9.174}, "sites": [["Cs", "1a", 0, 0, 0], ["Ac", "1b", 0, 0, 0.5], ["Se", "2d", "1/3", "2/3", 0.2618], ["O", "2d", "1/3", "2/3", 0.0857], ["O", "6g", 0.0869, 0.3738, 0.3273]], "relaxed_in": "r²SCAN", "starting_structure": "a calculated one from the Alexandria database"}, "ground_state": {"method": "r²SCAN", "program": "dft", "energy_above_hull_meV_per_atom": 33, "magnetic_order": "none"}, "notes_on_the_results": {"notes": ["Without the coupling, neither edge is a threefold level that lies clear of the other bands, so no split-off energy is given.", "The remaining notes are on the crystal's structure and ground state.", "The crystal lies 33 meV per atom above another structure of this formula, one built by analogy with a form of NaPrSe₂O₈, in space group C2/m."]}, "run_times": {"this_property": ["r²SCAN+SOC single point with band energies (12 atoms, 48 k-points, with a search for the band edges over many further k-points): 55 s on 16 vCPUs (AMD EPYC)."]}}